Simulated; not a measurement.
{"formula": "La4Sb2N2Se", "space_group": "C2/m", "property": "electric field gradients and quadrupole couplings", "method": {"name": "r²SCAN+rVV10", "program": "dft", "known_error": "In our tests on 74 crystals, 83 quadrupole couplings of various elements lay typically 10% from the measured ones, and within 25% four times in five, though small ones can be far off."}, "notes": ["The gradients are for atoms at rest. Vzz is the tensor's principal value of largest size. A coupling is the size of eQVzz/h, for the isotope's tabulated quadrupole moment Q (Stone, IAEA, INDC(NDS)-0833, 2021). A site's number counts its element's sites in the structure's order.", "Spin–orbit coupling is left out, which can move the gradients at and beside Sb. In our tests it moved some heavy elements' by next to nothing, and Bi's in Bi₂Se₃ by over half."], "caution": "Some of these results are doubtful; see the notes after them.", "values": {"sites": {"La1": {"Vzz_1e21_V_per_m2": 14.2, "asymmetry": 0.7, "isotope": "139La", "quadrupole_coupling_size_MHz": 70.9, "highest_NQR_line_MHz": 14.4}, "La2": {"Vzz_1e21_V_per_m2": -12.0, "asymmetry": 0.55, "isotope": "139La", "quadrupole_coupling_size_MHz": 59.9, "highest_NQR_line_MHz": 12.4}, "Sb": {"Vzz_1e21_V_per_m2": 43.7, "asymmetry": 0.02, "Vzz_axis": "towards a neighbouring Sb", "isotope": "121Sb", "quadrupole_coupling_size_MHz": 574, "highest_NQR_line_MHz": 172}, "N": {"Vzz_1e21_V_per_m2": -1.09, "asymmetry": 0.37, "isotope": "14N", "quadrupole_coupling_size_MHz": 0.539, "highest_NQR_line_MHz": 0.453}, "Se": {"Vzz_1e21_V_per_m2": -2.23, "asymmetry": 0.97}}}, "structure": {"cell": {"a": 15.978, "b": 4.367, "c": 8.581, "beta": 118.79}, "sites": [["La", "4i", 0.2249, 0, 0.1405], ["La", "4i", 0.4784, 0, 0.2271], ["Sb", "4i", 0.1009, 0, 0.5647], ["N", "4i", 0.3241, 0, 0.013], ["Se", "2a", 0, 0, 0]], "relaxed_in": "r²SCAN+rVV10", "starting_structure": "a calculated one from the Alexandria database"}, "ground_state": {"method": "r²SCAN+rVV10", "program": "dft", "energy_above_hull_meV_per_atom": 44, "magnetic_order": "none"}, "notes_on_the_results": {"notes": ["By Löwdin's projections, Sb's p orbital along the axis of Vzz holds 0.95 electrons, and the two across it 1.40 each on average. These counts move charge from anions to cations, so they compare only between sites with like neighbours, and to about 0.03 electron. In our tests such counts followed large changes of a gradient, but not always those of about 10%.", "At La1, La2, N and Se, a coarser mesh of k-points may change the gradient by up to a quarter, or by 0.04 × 10²¹ V/m² where it is small.", "Where the asymmetry is near 1, Vzz's sign and axis say little.", "The remaining notes are on the crystal's structure and ground state.", "The ground state's bands, in r²SCAN+rVV10, touch or overlap only slightly, and that functional can close a real gap."]}, "run_times": {"this_property": ["r²SCAN+rVV10 single point with electric field gradients, 2 runs (9 atoms): 23 s (768 k-points) and 38 s (1,600 k-points) on 16 vCPUs (AMD EPYC).", "r²SCAN+rVV10 single point (9 atoms, 384 k-points): 21 s on 16 vCPUs (AMD EPYC).", "Together these used 22 vCPU-minutes."]}}